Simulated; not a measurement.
{"formula": "W", "space_group": "Im-3m", "property": "relaxed structure and ground state", "method": {"name": "RPBE", "program": "dft", "in_general": "The crystal is relaxed with density functional theory in a plane-wave PAW code, using RPBE, a GGA functional, with spin. DFT starts from a learned potential's guess (PET-MAD or PET-OMat) where that lies near the starting structure, and from the starting structure too where the guess goes far. A few collinear magnetic orders are tried wherever a moment survives, and the relaxation keeps the starting symmetry unless such an order lowers it. All this is at 0 K, for perfectly ordered crystals, without zero-point energy, spin–orbit coupling, a Hubbard U or long-range dispersion forces."}, "values": {"volume_Å3_per_atom": 16.33, "density_g_per_cm3": 18.69, "formation_energy_eV_per_atom": 0.0, "band_gap_eV": 0.0, "magnetic_order": "none"}, "structure": {"cell": {"a": 3.197}, "sites": [["W", "2a", 0, 0, 0]], "relaxed_in": "RPBE", "starting_structure": "a measured one from the Crystallography Open Database", "before_relaxation": {"space_group": "Im-3m", "cell": {"a": 3.165}, "sites": [["W", "2a", 0, 0, 0]]}}, "measured": ["Measured at 298 K: a = 3.165 Å (Dubrovinsky and Saxena, Physics and Chemistry of Minerals, 1997; COD 9006486). The relaxed volume is 3.1% larger."], "notes_on_the_results": {"notes": ["Relaxed W: space group Im-3m, 1 atom in the primitive cell, 16.33 Å³ per atom, 18.69 g/cm³", "Neighbours: W has 14 W (8 at 2.77 and 6 at 3.20 Å).", "Formation energy: 0.000 eV per atom, from bcc W (space group Im-3m).", "Magnetism: no moments. No lower state came from starting with parallel spins.", "Band gap (RPBE): none, so it is a metal. The density of states at the Fermi level, averaged over about 0.1 eV, is 0.43 per eV per atom."]}, "run_times": {"this_calculation": ["RPBE single point, 3 runs (1 atom): from 1 s (9×9×9 k-mesh, spin-polarised) to 1 s (15×15×15 k-mesh, light settings) on 4 vCPUs, summing to 3 s.", "RPBE relaxation, 2 runs (1 atom): 3 s (24×24×24 k-mesh, 4 steps) and 8 s (18×18×18 k-mesh, 6 steps) on 4 vCPUs.", "RPBE single point with band energies (1 atom, 14×14×14 k-mesh, bands at 413 k-points): 2 s on 4 vCPUs (Intel Xeon).", "Together these used 64 vCPU-seconds."]}}